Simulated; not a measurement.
{"material": "amorphous Al₅₆Zr₁₇La₁₆Ti₁₁ oxide", "nominal_atomic_percent": {"Al": 21.21, "La": 6.06, "O": 62.12, "Ti": 4.17, "Zr": 6.44}, "how_its_cells_were_made": "The learned potential PET-MAD-S 1.6 cooled 6 melts of about 102 atoms (starting temperature 3000 to 3500 K) at 66 to 78 K/ps, with its pressure corrected to DFT's, to 45% of their starting temperature, and then to 300 K in a few ps. VASP, in r²SCAN+rVV10 without spin, then relaxed each glass's atoms and volume at 0 K. Springs kept the hot anions from pairing. So fast a quench leaves more disorder than a real glass has, and the composition may really crystallise or unmix.", "cell": "Number 3 of 6. One cell's values scatter about the glass's.", "atoms_in_the_cell": {"Al": 22, "La": 6, "O": 64, "Ti": 4, "Zr": 7}, "structure": {"method": "A learned potential's quench, last relaxed in r²SCAN+rVV10 by our DFT code.", "cubic_cell_side_angstrom": 10.608, "positions_angstrom": {"Al": [[7.91, 0.35, 5.06], [2.24, 6.7, 8.95], [5.15, 7.0, 8.4], [4.12, 8.61, 3.92], [5.69, 6.41, 5.15], [6.75, 3.48, 5.67], [9.44, 8.13, 6.27], [6.19, 2.13, 1.07], [5.78, 1.21, 7.25], [1.01, 2.23, 1.84], [1.16, 3.06, 9.85], [7.12, 8.37, 3.84], [3.5, 1.41, 0.78], [5.68, 10.41, 2.64], [8.98, 9.4, 8.72], [9.95, 6.7, 9.23], [7.56, 5.89, 7.6], [1.39, 4.99, 2.2], [6.45, 8.81, 6.61], [2.35, 6.82, 6.0], [3.73, 5.11, 4.28], [1.27, 4.26, 4.88]], "La": [[10.17, 4.18, 7.35], [0.88, 9.43, 3.71], [3.42, 3.79, 7.49], [1.37, 9.78, 10.46], [5.67, 9.97, 9.72], [3.35, 1.62, 4.03]], "O": [[0.46, 2.69, 5.63], [9.86, 9.6, 7.16], [2.08, 7.76, 7.52], [10.13, 8.36, 9.58], [4.78, 1.2, 2.09], [5.39, 5.6, 0.9], [2.85, 5.56, 1.33], [7.77, 4.38, 6.8], [1.91, 0.21, 5.59], [3.07, 3.01, 1.79], [8.76, 5.7, 10.02], [2.92, 8.42, 2.56], [10.4, 7.51, 4.95], [8.41, 4.17, 3.01], [8.66, 8.21, 2.87], [1.55, 10.46, 8.16], [0.71, 3.87, 0.87], [5.58, 8.21, 4.93], [0.99, 3.43, 3.26], [6.78, 1.36, 8.71], [5.79, 4.58, 4.67], [7.28, 10.26, 3.5], [9.88, 3.14, 9.71], [5.26, 7.68, 10.15], [1.66, 1.6, 0.19], [6.5, 5.89, 8.99], [2.53, 7.7, 10.36], [7.23, 6.5, 4.09], [4.82, 2.46, 10.54], [4.53, 10.31, 4.07], [1.76, 0.8, 2.65], [7.38, 8.92, 8.19], [3.77, 5.93, 8.51], [7.73, 5.88, 1.6], [5.43, 2.76, 6.56], [3.07, 3.66, 5.05], [6.82, 0.38, 1.12], [2.8, 3.89, 9.84], [10.44, 5.86, 2.04], [10.43, 9.78, 1.62], [7.67, 8.34, 0.24], [6.34, 6.82, 6.78], [2.8, 8.36, 5.17], [8.99, 0.13, 9.91], [6.59, 0.04, 6.23], [1.32, 2.65, 8.07], [4.72, 6.2, 3.26], [3.66, 10.38, 0.14], [9.15, 6.75, 7.51], [5.87, 3.47, 2.22], [3.99, 6.06, 5.76], [7.67, 2.86, 0.26], [4.82, 8.62, 7.62], [9.25, 1.78, 7.64], [5.6, 8.6, 2.39], [0.76, 5.74, 9.04], [4.23, 0.55, 7.67], [9.8, 2.09, 2.08], [10.03, 4.74, 4.85], [7.7, 2.2, 4.9], [1.56, 5.25, 6.42], [7.96, 8.7, 5.49], [9.69, 0.56, 4.85], [2.04, 5.62, 3.84]], "Ti": [[6.35, 5.11, 2.68], [8.47, 1.81, 9.33], [6.98, 6.63, 0.06], [3.95, 4.12, 0.61]], "Zr": [[9.26, 6.2, 3.58], [2.97, 9.68, 7.0], [0.35, 0.92, 6.82], [9.58, 2.7, 4.0], [3.94, 7.31, 1.22], [8.5, 9.69, 1.49], [9.17, 4.16, 0.91]]}}, "density": {"method": "The volume that VASP's r²SCAN+rVV10 gave after the learned potential's quench.", "known_error": "It was 4% from the measured density (root mean square) in 45 oxide glasses and dense films.", "g_per_cm3": 4.56}, "thermal_conductivity": {"method": "Calculated by the harmonic theory of Allen and Feldman, in r²SCAN+rVV10 without spin, by our plane-wave PAW DFT code. That relaxed the cell's atoms again at its volume, to 0.003 eV/Å, and found its force constants by perturbation theory, at 500 eV and Γ. They were interpolated to 4×4×4 wavevectors, with the long-ranged forces of the Born charges. A mode's diffusivity sums its couplings to the others by the heat flux, and we gave that sum's delta function a Gaussian's standard deviation of 1.3 meV, which is four spacings of the lower half of the modes. The modes have Bose–Einstein statistics, and the structure is frozen at every temperature. Anharmonicity, the long free paths of sound waves, any electrons' heat and a film's interfaces are left out.", "known_error": "It usually reads low, and it failed its check on films. For about 55 bulk oxide glasses at room temperature, it gave a median 0.8 of the measured value, and 0.65 to 1.1 for eight in ten. About a quarter of those were measured as diffusivities, which we multiplied by our own heat capacities. For 19 oxide and nitride films the median was 0.8 too, but that range was 0.5 to 1.6, and it predicted the changes between one laboratory's films no better than assuming none. In–Zn and In–Ga–Zn oxides read 0.45 to 0.75, and no oxide of Hf or Zr could be checked. Other temperatures are nearly unchecked, and the cold values can be much lower still, as Si₃N₄'s was at 100 K.", "at_300_k_w_per_m_k": 1.08, "along_x_y_and_z_at_300_k_w_per_m_k": [1.08, 1.08, 1.09], "by_temperature_w_per_m_k": {"100 K": 0.445, "150 K": 0.674, "200 K": 0.853, "250 K": 0.986, "300 K": 1.08, "400 K": 1.21, "500 K": 1.28, "600 K": 1.32}}, "dielectric_response": {"method": "Perturbation theory in r²SCAN+rVV10 by our DFT code, on a shifted 2×2×2 mesh, with the ions' part from the harmonic modes at Γ. One soft mode can dominate that part in a cell.", "known_error": "These weren't themselves checked against measurements. In 356 oxide cells both constants were a median 2% above those of a method in VASP, whose static constant erred by about 25% against measured oxides. That one was 1.6 to 1.8 times too high for five of nine films with much La or Zr, and only 0.4 to 0.6 of the four highest measured constants, those of Nb₂O₅, SrTa₂O₆, LaLuO₃ and a bismuth borate.", "electronic_dielectric_constant": 3.82, "static_dielectric_constant": 16.3, "mean_born_charges_e": {"Al": 2.91, "La": 4.22, "O": -2.2, "Ti": 4.39, "Zr": 4.83}}, "run_times": ["r²SCAN+rVV10 relaxation, perturbation theory with a field and Allen–Feldman sums in our DFT code (103 atoms): 486 s on 16 vCPUs (AMD EPYC)."]}